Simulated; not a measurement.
{"formula": "Ba3Lu2O6", "space_group": "I4/mmm", "property": "quasiparticle band gap", "method": {"name": "G₀W₀ from r²SCAN with the DFT code's correction for the incomplete basis and the self-energy's off-diagonal terms, without phonons or spin–orbit coupling, but for the values that name the coupling", "program": "The DFT code, with the basis correction and the off-diagonal terms from", "known_error": "In our tests on 3 compounds of Lu, G₀W₀ from r²SCAN with the basis correction and the self-energy's diagonal alone was 0.5 eV (8%) wider than the one measured band gap, of 5.79 eV. It lay from 0 to 0.12 eV below the 2 measured optical gaps, which excitons can lower, and differed from them by 4% in the median. Spin–orbit coupling was included in 2 of those tests. This record also has the off-diagonal terms, which usually narrow the gaps of Lu's oxides. With them and with spin–orbit coupling, in one compound of Lu, G₀W₀ from r²SCAN was 0.1 eV (1%) wider than the one measured band gap, of 5.79 eV."}, "notes": ["The quasiparticles' weights and the gaps between the same states are interpolated between the mesh's points, where other states can leak into them, and so are only rough.", "For the gap with spin–orbit coupling, each band edge is moved as the coupling moves it in r²SCAN.", "r²SCAN puts lutetium's filled 4f level too high, so the change that the coupling makes there may be far too large.", "Excitons absorb light below this gap: by some tens of meV in a covalent semiconductor, by up to several tenths of an eV in an oxide, and by 1 to 4 eV where molecular ions or separate groups, such as NO₂⁻ or VO₄³⁻, hold them.", "Coordinates of k are in the reciprocal axes of the conventional cell."], "values": {"band_gap_eV": 4.26, "gap_type": "direct", "valence_top_at": "zone-boundary point k = (0.5, 0.5, 0.5)", "conduction_bottom_at": "zone-boundary point k = (0.5, 0.5, 0.5)", "least_direct_gap_eV": 4.26, "numerical_error_eV": 0.26, "quasiparticle_weight_at_valence_top": 0.76, "quasiparticle_weight_at_conduction_bottom": 0.83, "gap_between_the_same_states_in_r²SCAN_eV": 2.88, "gap_between_the_same_states_with_bare_exchange_eV": 11.6, "band_gap_with_spin_orbit_eV": 4.26, "gap_type_with_spin_orbit": "direct, or nearly so", "least_direct_gap_with_spin_orbit_eV": 4.26}, "structure": {"cell": {"a": 4.296, "c": 21.443}, "sites": [["Ba", "2a", 0, 0, 0], ["Ba", "4e", 0, 0, 0.1825], ["Lu", "4e", 0, 0, 0.3982], ["O", "4e", 0, 0, 0.3021], ["O", "8g", 0, 0.5, 0.0838]], "relaxed_in": "r²SCAN", "starting_structure": "a calculated one, made by putting other elements into a structure from the Materials Project or the Crystallography Open Database and relaxing it with the learned potential PET-OMat"}, "ground_state": {"method": "r²SCAN", "program": "dft", "energy_above_hull_meV_per_atom": 16, "band_gap_eV": 2.75, "magnetic_order": "none"}, "notes_on_the_results": {"notes": ["In r²SCAN the valence-band top lies elsewhere, at the zone-boundary point k = (0, 0, 1). G₀W₀ puts the band there 0.30 eV below its own top.", "On 49 k-points, with the screening and the empty bands cut off at 100 eV, G₀W₀'s gap is an unconverged 3.62 eV between the two states that form the edges with the basis correction, but before the bands mix. Extrapolating the mesh, from 25 and 49 points, changes that by 0.00 eV. The DFT code's own correction for the incomplete basis, taken from two further runs on that finer mesh, one without it and one with it and with the program's own choice of bands and screening cutoff, changes it by +0.61 eV. The self-energy's off-diagonal terms, which let the bands mix, are from one more run on that mesh, and change the gap by +0.03 eV. An edge lies between the mesh's points, where the correction is interpolated. The numerical error is about ±0.26 eV, mostly from the basis. The basis's share of that error isn't measured for this crystal, but is taken as 40% of the correction, and at least 0.25 eV. That of the mixing isn't estimated, and is left out.", "Where r²SCAN mixes Lu's filled 4f levels into the valence top, the off-diagonal terms can undo part of that and raise the top, though no second code has checked by how much.", "The weights Z, the gaps between the same states and any remark on the bands' order are for the states before they mix.", "The compact f levels of Lu converge very slowly with the basis in GW, so where they form a band edge, the gap rests on the DFT code's correction for that basis, and may be off by a few tenths of an eV. Its accuracy isn't established for Lu, where the error may be larger.", "The quasiparticle equation is linearised, but for the off-diagonal terms' effect, which is the difference between its roots with and without them. The weights Z are from the runs without the basis correction.", "The DFT code gives the quasiparticle levels and their correction for the basis, and our own scripts extrapolate them in k-points and interpolate them onto a denser mesh of k-points."]}, "run_times": {"this_property": ["G₀W₀@r²SCAN quasiparticle energies with their ground state (11 atoms, 25 k-points, 507 bands, 100 eV screening cutoff): 40 s on 4 vCPUs (AMD EPYC).", "G₀W₀@r²SCAN quasiparticle energies with their ground state (11 atoms, 49 k-points, 507 bands, 100 eV screening cutoff): 17 s on 16 vCPUs (AMD EPYC).", "r²SCAN single point with band energies, 2 runs (11 atoms, 64 k-points): 7 s (bands at 1 k-point) and 14 s (bands at 15 k-points) on 4 vCPUs (Intel Xeon).", "G₀W₀@r²SCAN quasiparticle energies without the basis correction, with their ground state (11 atoms, 49 k-points, 507 bands, 100 eV screening cutoff): 81 s on 4 vCPUs (Intel Xeon).", "G₀W₀@r²SCAN quasiparticle energies with the basis correction, with their ground state (11 atoms, 49 k-points, 341 bands, 100 eV screening cutoff): 76 s on 4 vCPUs (Intel Xeon).", "G₀W₀@r²SCAN quasiparticle energies with the basis correction and off-diagonal terms, with their ground state (11 atoms, 49 k-points, 341 bands, 100 eV screening cutoff): 1.8 min on 4 vCPUs (Intel Xeon).", "r²SCAN+SOC single point with band energies (11 atoms, 64 k-points, with a search for the band edges over many further k-points): 4 s on one H100 GPU.", "Together these used 26 vCPU-minutes and 4 s of an H100."]}}